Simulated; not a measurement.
{"formula": "NaAuBr4·2H2O", "space_group": "Pnma", "property": "band gap", "method": {"name": "HSE06, without phonons or spin–orbit coupling, but for the values that name the coupling", "program": "dft", "known_error": "In our tests on 150 semiconductors to which it gave 1 to 4 eV, HSE06 missed the measured gap by 0.3 eV on average, and was up to about 1 eV too narrow in ionic ones."}, "notes": ["The change that spin–orbit coupling makes to the gap is from HSE06 made self-consistent with it.", "Coordinates of k are in the reciprocal axes of the conventional cell."], "values": {"band_gap_eV": 1.9, "gap_type": "direct", "valence_top_at": "Γ", "conduction_bottom_at": "Γ", "least_direct_gap_eV": 1.9, "band_gap_with_spin_orbit_eV": 1.87, "gap_type_with_spin_orbit": "indirect, but nearly direct", "least_direct_gap_with_spin_orbit_eV": 1.88}, "structure": {"cell": {"a": 13.219, "b": 7.041, "c": 9.282}, "sites": [["Na", "4c", 0.0111, 0.25, 0.0655], ["Au", "4c", 0.0643, 0.25, 0.5175], ["O", "8d", 0.1149, 0.0008, 0.9687], ["H", "8d", 0.1442, 0.4642, 0.8767], ["H", "8d", 0.172, -0.0419, 0.0258], ["Br", "4c", 0.1741, 0.25, 0.3044], ["Br", "4c", 0.2145, 0.25, 0.6739], ["Br", "4c", 0.412, 0.25, 0.1332], ["Br", "4c", 0.4563, 0.25, 0.7689]], "relaxed_in": "r²SCAN+rVV10", "starting_structure": "a measured one from the Crystallography Open Database"}, "ground_state": {"method": "r²SCAN+rVV10", "program": "dft", "energy_above_hull_meV_per_atom": 0, "band_gap_eV": 1.12, "band_gap_with_spin_orbit_eV": 1.09, "magnetic_order": "none"}, "notes_on_the_results": {"notes": ["The valence bands are as high at a point near k = (0, 0, 0.32), to within 0.01 eV.", "The remaining notes are on the crystal's structure and ground state.", "Its volume ends 5% smaller than in the measured structure from which it began. The calculation leaves out thermal and zero-point expansion."]}, "run_times": {"this_property": ["HSE06 single point with band energies (48 atoms, 12 k-points, bands at 8 k-points): 38 s on 32 vCPUs (AMD EPYC).", "HSE06 single point with band energies (48 atoms, 4 k-points, bands at 1 k-point): 20 s on 16 vCPUs (AMD EPYC).", "HSE06+SOC single point with band energies (48 atoms, 4 k-points, bands at 1 k-point): 87 s on 32 vCPUs (AMD EPYC).", "Together these used 72 vCPU-minutes."]}}